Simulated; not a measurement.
{"formula": "Y2Rh2Cu", "space_group": "Immm", "property": "electric field gradients and quadrupole couplings", "method": {"name": "r²SCAN", "program": "dft", "known_error": "In our tests on 74 crystals, 83 quadrupole couplings of various elements lay typically 10% from the measured ones, and within 25% four times in five, though small ones can be far off."}, "notes": ["The gradients are for atoms at rest. Vzz is the tensor's principal value of largest size. A coupling is the size of eQVzz/h, for the isotope's tabulated quadrupole moment Q (Stone, IAEA, INDC(NDS)-0833, 2021)."], "caution": "Some of these results are doubtful; see the notes after them.", "values": {"sites": {"Y": {"Vzz_1e21_V_per_m2": -5.04, "asymmetry": 0.9}, "Rh": {"Vzz_1e21_V_per_m2": 14.2, "asymmetry": 0.8}, "Cu": {"Vzz_1e21_V_per_m2": 6.69, "asymmetry": 0.15, "Vzz_axis": "along c", "isotope": "63Cu", "quadrupole_coupling_size_MHz": 35.6, "highest_NQR_line_MHz": 17.9}}}, "structure": {"cell": {"a": 4.126, "b": 5.787, "c": 8.065}, "sites": [["Y", "4i", 0, 0, 0.2954], ["Rh", "4g", 0, 0.2632, 0], ["Cu", "2b", 0, 0.5, 0.5]], "relaxed_in": "r²SCAN", "starting_structure": "a calculated one from the Alexandria database"}, "ground_state": {"method": "r²SCAN", "program": "dft", "energy_above_hull_meV_per_atom": 27, "magnetic_order": "none"}, "notes_on_the_results": {"notes": ["By Löwdin's projections, Cu's d orbitals hold 9.72 electrons, and dxy + dx²−y² − (dxz + dyz)/2 − dz² is −0.02, with z along the axis of Vzz. These counts move charge from anions to cations, so they compare only between sites with like neighbours, and to about 0.03 electron. A positive imbalance makes Vzz more positive, but uneven p orbitals, which aren't counted, often outweigh it.", "At Y and Rh, a coarser mesh of k-points may change the gradient by up to a quarter, or by 0.04 × 10²¹ V/m² where it is small.", "Where the asymmetry is near 1, Vzz's sign and axis say little."]}, "run_times": {"this_property": ["r²SCAN single point with electric field gradients (5 atoms, 4,000 k-points): 19 s on 16 vCPUs (AMD EPYC).", "r²SCAN single point with electric field gradients (5 atoms, 2,048 k-points): 26 s on 4 vCPUs (AMD EPYC).", "r²SCAN single point (5 atoms, 864 k-points): 18 s on 4 vCPUs (AMD EPYC).", "Together these used 8.0 vCPU-minutes."]}}